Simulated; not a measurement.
{"formula": "HfS2", "space_group": "Fd-3m", "property": "electronic permittivity and Born charges", "method": {"name": "HSE06 perturbation theory, with the ions held, on the structure from r²SCAN", "program": "dft", "known_error": "In our tests of HSE06 on 19 crystals without moments, the electronic permittivity was typically 2% from the measured one, and at worst 35% too low."}, "notes": ["The indices and the reflectance, at normal incidence, hold well below the gap and above the vibrations, and the polarisability is by Clausius and Mossotti's relation.", "Tensors have x along a and y in the plane of a and b, and a Born tensor is that of the atom at its site's listed position, with a row for each direction of the field.", "The structure's stability wasn't tested in HSE06.", "The values leave out spin–orbit coupling."], "caution": "Some of these results are doubtful; see the notes after them.", "structure": {"origin_choice": 2, "cell": {"a": 10.359}, "sites": [["Hf", "16c", 0, 0, 0], ["S", "32e", 0.246, 0.246, 0.246]], "relaxed_in": "r²SCAN", "starting_structure": "a calculated one from the Alexandria database"}, "values": {"electronic_permittivity": 6.69, "refractive_index": 2.59, "principal_refractive_indices": [2.587, 2.587, 2.587], "birefringence": 0.0, "reflectance_below_the_gap": 0.196, "electronic_polarisability_Å3_per_formula_unit": 10.9, "electronic_permittivity_tensor": [[6.69, 0, 0], [0, 6.69, 0], [0, 0, 6.69]], "born_charges_e": [{"site": "Hf", "mean": 5.0, "tensor": [[5.0, 1.82, 1.82], [1.82, 5.0, 1.82], [1.82, 1.82, 5.0]]}, {"site": "S", "mean": -2.5, "tensor": [[-2.5, 0.69, 0.69], [0.69, -2.5, 0.69], [0.69, 0.69, -2.5]]}]}, "measured": ["Measured on HfS2 (CdI2 type, P-3m1): electronic permittivity 5.3 (in the basal plane, 298 K, infrared reflectance).", "Measured on HfS2 (P-3m1): electronic permittivity 6.2 (in the basal plane, infrared reflectivity).", "Measured on HfS2 (CdI2 type, P-3m1): electronic permittivity 6.2 (in the basal plane, 298 K, infrared reflectance).", "Measured on HfS2 (P-3m1): refractive index 2.49."], "ground_state": {"method": "r²SCAN", "program": "dft", "energy_above_hull_meV_per_atom": 9, "magnetic_order": "none"}, "notes_on_the_results": {"notes": ["Where the gap without exact exchange is narrow or closed, as it is here, HSE06's electronic permittivity can be far off.", "The remaining notes are on the crystal's structure and ground state.", "The crystal lies 9 meV per atom above another structure of this formula, one from the Materials Project in space group P-3m1.", "At its size, the gap in r²SCAN is typically 20 to 40% too narrow, by our tests, and can be under half the real one."]}, "run_times": {"this_property": ["HSE06 single point (12 atoms, 3×3×3 k-mesh): 17 s on 16 vCPUs (AMD EPYC).", "HSE06 DFPT permittivity and Born charges with their ground state (12 atoms, 3×3×3 k-mesh, 6×6×6 k-mesh for the field's response in a reduced basis, 2×2×2 k-mesh for the exact exchange in that response): 4.7 min on 32 vCPUs (AMD EPYC).", "Together these used 2.6 vCPU-hours."]}}